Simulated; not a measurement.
{"reaction": "GeMe3(NMe2) → GeHMe3 + MeN=CH2", "what": "β-Hydride elimination from NMe2 in (dimethylamino)trimethylgermane, in the gas", "ligands": {"Me": "methyl", "NMe2": "dimethylamido"}, "about": "Each species is calculated as one uncharged molecule in vacuum, in its lowest form found, whatever its form in a real solid, liquid or vapour. Molecules are chosen to fill series, and some have never been made.", "series": ["β-Hydride elimination from NMe2 in MMe3(NMe2), in the gas", "β-Hydride elimination from X in GeMe3X, in the gas", "β-Hydride elimination from NMe2 in Ge(NMe2)Z3, in the gas"], "method": {"program": "The DFT code, in Gaussian basis sets, with all electrons and scalar relativity (X2C).", "structures": "Shapes, conformers and spins were searched with the learned potential OrbMol-v2. The lowest few of each spin were then relaxed in PBE0-D3(BJ), which also gave the harmonic vibrations. That used x2c-TZVPPall on C and H, and the energies' basis on other atoms.", "energies": "Single points on those structures, each with a search for lower electronic states, in x2c-TZVPPall (quadruple zeta from K on) with added diffuse functions, and with no counterpoise correction. Open shells are unrestricted, and so is a singlet where that lowers it. Each species has the spin that is lowest in ωB97M-V, which is the main method. ωB97M(2) is a double hybrid.", "CCSD(T)": "On restricted Hartree–Fock orbitals, in x2c-TZVPPall, plus MP2's change on going to x2c-QZVPPall with added diffuse functions. Hf to Hg instead have cc-pwCVTZ-PP and cc-pwCVQZ-PP, with core potentials. The valence is correlated, with any shells just under it, and the rest is frozen. It isn't extrapolated to a complete basis.", "thermal_terms": "An ideal gas at 1 bar, of rigid rotors with PBE0-D3(BJ)'s unscaled harmonic vibrations. The entropy of modes under about 100 cm⁻¹ is damped by Grimme's formula. Only one conformer counts, so entropies and free energies of floppy molecules are rough. All the methods share these terms, and the spin–orbit shift.", "charges_and_bond_orders": "Intrinsic charges and spin populations come from the DFT code's own form of intrinsic atomic orbitals, and bond orders are Wiberg–Mayer indices in similar orbitals.", "spin_orbit_coupling": "Only degenerate radicals' first-order lowering is counted, from their PBE0 orbitals, or for a free atom from the DFT code's built-in PBE atom."}, "check_against_measurements": "This kind of step is unchecked, as the check had no such case. On 16 measured enthalpies of reductive elimination (of H2, CH4, SiH4 or a halogen, mostly from groups 13 and 14), ωB97M-V is off by a mean of 11 kJ/mol (3.7%), and passes the marks that were set beforehand.", "check_of_the_search": "Of 139 random reactions that were searched again, with 2.5 times the effort and other random starts, 0 of 263 species and 2 of 32 saddles came out over 4 kJ/mol lower. The largest fall in a barrier was 41 kJ/mol (13%). The reaction enthalpies moved by a mean of 0.1 kJ/mol (0.04%). That leaves out 1 whose repeat hadn't ended.", "products_less_reactants": {"enthalpy_at_298_K_kJ_per_mol": {"ωB97M-V": 104.6, "PBE0-D3(BJ)": 112.1, "r²SCAN-D4": 105.0, "ωB97M(2)": 106.0, "CCSD(T)": 103.4}, "agreement": "The 5 values agree on its sign. They span 9 kJ/mol, or 8% of ωB97M-V's.", "its_parts_kJ_per_mol": {"ωB97M-V electronic energy": 119.7, "spin–orbit shift": 0.0, "PBE0-D3(BJ) zero-point energy": -15.6, "heating to 298 K": 0.5}, "PBE0-D3(BJ)_entropy_at_298_K_J_per_mol_K": 162, "ωB97M-V_Gibbs_energy_at_1_bar_kJ_per_mol": {"298 K": 56, "500 K": 22, "700 K": -11}, "D3(BJ)_dispersion's_part_of_PBE0's_value_kJ_per_mol": 15.5}, "barrier": {"path": "One step, in the reactant's spin, in which a hydrogen moves from the ligand's β carbon to the centre, through a four-membered ring. No other mechanism was searched, and one may be faster.", "search": "It's the lowest found in 16 tries with the learned potential OrbMol-v2, refined in PBE0-D3(BJ). Only the potential's own saddle, which lies close by, was followed downhill to both sides.", "check_against_measurements": "This reaction counts as unchecked, as the check had too few cases like it. A check on 9 measured activation energies (of β-hydride elimination from alkyls of B, Al and Ga, and of the decay of SiH4, Si2H6 and GeH4) missed its marks, as only 5 gave a saddle in PBE0. With ωB97M-V added for such saddles, 9 of the same cases give one, and ωB97M-V is off by a mean of 10 kJ/mol (6.3%), and most on Si2H6, whose saddle lies under its products. Its changes between like molecules are 83% off, and too few are clear for a verdict.", "from_the_separate_reactants_to_the_saddle_without_tunnelling": {"enthalpy_at_298_K_kJ_per_mol": {"ωB97M-V": 336.6, "PBE0-D3(BJ)": 329.6, "r²SCAN-D4": 318.7, "ωB97M(2)": 341.5, "CCSD(T)": 339.9}, "agreement": "The 5 values agree on its sign. They span 23 kJ/mol, or 7% of ωB97M-V's.", "its_parts_kJ_per_mol": {"ωB97M-V electronic energy": 355.6, "spin–orbit shift": 0.0, "PBE0-D3(BJ) zero-point energy": -18.3, "heating to 298 K": -0.7}, "PBE0-D3(BJ)_entropy_at_298_K_J_per_mol_K": 0, "ωB97M-V_Gibbs_energy_at_1_bar_kJ_per_mol": {"298 K": 336, "500 K": 336, "700 K": 336}, "D3(BJ)_dispersion's_part_of_PBE0's_value_kJ_per_mol": -2.6}, "saddle_in_PBE0-D3(BJ)": {"imaginary_wavenumber_cm⁻¹": 774, "breaking": [{"bond": "C–H", "length_Å": 2.07, "order": 0.23}, {"bond": "Ge–N", "length_Å": 1.997, "order": 0.56}], "forming": [{"bond": "Ge–H", "length_Å": 2.006, "order": 0.35}], "moving_hydrogen's_intrinsic_charge_e": -0.39, "centre's_intrinsic_charge_e": 1.03, "atoms_Å": "Ge 0.000 0.000 0.000; C -1.721 0.859 -0.364; H -2.496 0.094 -0.386; H -1.695 1.419 -1.300; H -1.954 1.548 0.450; C 1.223 1.052 -1.177; H 0.929 0.897 -2.219; H 2.265 0.740 -1.078; H 1.159 2.121 -0.966; C 0.465 -1.849 -0.420; H -0.450 -2.411 -0.598; H 1.119 -1.893 -1.293; H 0.963 -2.290 0.442; C 0.151 0.434 2.657; N 0.978 0.502 1.667; C 2.399 0.372 1.836; H 0.519 0.262 3.670; H -0.972 -0.880 1.518; H -0.874 0.739 2.548; H 2.658 0.321 2.896; H 2.771 -0.526 1.334; H 2.910 1.232 1.398"}}, "rates": {"method": "Transition-state theory for this one path, with no tunnelling or recrossing. It's capped where the step or its reverse would outrun the collisions of hard spheres 5 Å across. It's the forward rate alone, in the high-pressure limit, so a small molecule at a reactor's pressure can be far slower, and a surface far faster. The rates aren't checked against measurements, and an error of 10 kJ/mol changes one 8-fold at 300 °C. The methods share their entropies, whose error can be tenfold too, and isn't in the spread.", "200 °C": {"log10_of_the_rate_per_s": {"ωB97M-V": -24.1, "PBE0-D3(BJ)": -23.4, "r²SCAN-D4": -22.2, "ωB97M(2)": -24.7, "CCSD(T)": -24.5}, "spread_across_methods_in_powers_of_ten": 2.5, "in_ωB97M-V": {"set_by": "the saddle", "ΔH_kJ_per_mol": 337, "log10_of_the_prefactor_of_exp(−ΔH/RT)_per_s": 13.1}}, "300 °C": {"log10_of_the_rate_per_s": {"ωB97M-V": -17.5, "PBE0-D3(BJ)": -16.9, "r²SCAN-D4": -15.9, "ωB97M(2)": -18.0, "CCSD(T)": -17.8}, "spread_across_methods_in_powers_of_ten": 2.1, "in_ωB97M-V": {"set_by": "the saddle", "ΔH_kJ_per_mol": 337, "log10_of_the_prefactor_of_exp(−ΔH/RT)_per_s": 13.2}}, "400 °C": {"log10_of_the_rate_per_s": {"ωB97M-V": -12.9, "PBE0-D3(BJ)": -12.4, "r²SCAN-D4": -11.5, "ωB97M(2)": -13.3, "CCSD(T)": -13.2}, "spread_across_methods_in_powers_of_ten": 1.8, "in_ωB97M-V": {"set_by": "the saddle", "ΔH_kJ_per_mol": 337, "log10_of_the_prefactor_of_exp(−ΔH/RT)_per_s": 13.3}}}, "species": [{"species": "GeMe3(NMe2)", "name": "(dimethylamino)trimethylgermane", "formula": "C5H15GeN", "spin": "singlet", "starts_relaxed": {"by the learned potential": 24, "by DFT, until clearly higher": 1}, "in_PBE0-D3(BJ)": {"bonds_to_the_centre": [{"ligand": "Me", "count": 2, "distances_Å": {"Ge–C": 1.945}, "bond_order": 0.91, "relaxed_force_constant_N_per_m": 262, "ligand's_intrinsic_charge_e": -0.25}, {"ligand": "Me", "count": 1, "distances_Å": {"Ge–C": 1.956}, "bond_order": 0.87, "relaxed_force_constant_N_per_m": 248, "ligand's_intrinsic_charge_e": -0.27}, {"ligand": "NMe2", "count": 1, "distances_Å": {"Ge–N": 1.853}, "bond_order": 0.83, "relaxed_force_constant_N_per_m": 302, "ligand's_intrinsic_charge_e": -0.35}], "angles_degrees": {"C–Ge–C": [110, 111], "C–Ge–N": [107, 111]}, "centre's_charge_e": {"intrinsic": 1.11, "Bader": 1.75}, "dipole_moment_D": 0.67, "highest_filled_level_eV": -5.88, "orbital_gap_eV": 5.6, "zero_point_energy_kJ_per_mol": 503.4, "entropy_at_298_K_J_per_mol_K": 446, "strongest_harmonic_infrared_bands_[cm⁻¹,km/mol]": [[834, 153], [994, 77], [1232, 56], [2937, 200], [3026, 114]], "atoms_Å": "Ge 0.000 0.000 0.000; C -1.826 0.648 -0.162; H -2.522 0.017 0.392; H -2.127 0.645 -1.210; H -1.897 1.667 0.219; C 1.204 0.997 -1.158; H 0.819 0.991 -2.178; H 2.200 0.555 -1.168; H 1.280 2.030 -0.819; C 0.080 -1.908 -0.424; H -0.576 -2.475 0.236; H -0.235 -2.081 -1.455; H 1.098 -2.283 -0.308; C -0.322 -0.196 2.783; N 0.534 0.323 1.744; C 1.927 0.098 2.043; H -0.092 0.289 3.739; H -0.215 -1.284 2.940; H -1.370 0.009 2.557; H 2.194 0.589 2.987; H 2.190 -0.968 2.149; H 2.562 0.525 1.265"}}, {"species": "GeHMe3", "name": "trimethylgermane", "formula": "C3H10Ge", "spin": "singlet", "starts_relaxed": {"by the learned potential": 16, "by DFT, until clearly higher": 1}, "in_PBE0-D3(BJ)": {"bonds_to_the_centre": [{"ligand": "H", "count": 1, "distances_Å": {"Ge–H": 1.539}, "bond_order": 0.93, "relaxed_force_constant_N_per_m": 255, "ligand's_intrinsic_charge_e": -0.12}, {"ligand": "Me", "count": 3, "distances_Å": {"Ge–C": 1.95}, "bond_order": 0.93, "relaxed_force_constant_N_per_m": 259, "ligand's_intrinsic_charge_e": -0.25}], "angles_degrees": {"C–Ge–C": [110], "C–Ge–H": [109]}, "centre's_charge_e": {"intrinsic": 0.86, "Bader": 1.55}, "dipole_moment_D": 0.51, "highest_filled_level_eV": -8.25, "orbital_gap_eV": 8.06, "zero_point_energy_kJ_per_mol": 308.7, "entropy_at_298_K_J_per_mol_K": 348, "strongest_harmonic_infrared_bands_[cm⁻¹,km/mol]": [[601, 93], [845, 185], [863, 59], [2094, 179], [3147, 56]], "atoms_Å": "Ge 0.000 0.000 0.000; H 0.802 0.991 -0.862; C -1.352 0.980 1.007; H -0.884 1.719 1.659; H -1.932 0.293 1.624; H -2.035 1.498 0.332; C -0.859 -1.306 -1.164; H -1.434 -2.017 -0.569; H -0.113 -1.858 -1.738; H -1.536 -0.812 -1.862; C 1.216 -0.905 1.227; H 0.664 -1.613 1.847; H 1.983 -1.451 0.678; H 1.708 -0.184 1.881"}}, {"species": "MeN=CH2", "name": "N-methylmethanimine", "formula": "C2H5N", "smiles": "C=NC", "spin": "singlet"}], "run_times": ["search over shapes, conformers and spins, with the learned potential OrbMol-v2, 3 runs (8 to 22 atoms): 23 to 146 s each on 4 vCPUs (AMD EPYC).", "PBE0-D3(BJ) relaxations and vibrations, in the DFT code (22 atoms): 201 s on 8 vCPUs (AMD EPYC).", "single points in four functionals, with PBE0's charges and bond orders, in the DFT code, 2 runs (22 atoms): 165 to 264 s each on 8 vCPUs (AMD EPYC).", "PBE0-D3(BJ) relaxations and vibrations, in the DFT code, 2 runs (8 to 14 atoms): 34 to 91 s each on 4 vCPUs (AMD EPYC).", "single points in four functionals, with PBE0's charges and bond orders, in the DFT code, 2 runs (8 to 14 atoms): 23 to 69 s each on 4 vCPUs (AMD EPYC).", "CCSD(T) in a triple-zeta basis, and MP2 in a quadruple-zeta one, in the DFT code, 2 runs (22 atoms): 247 to 381 s each on 32 vCPUs (AMD EPYC, Intel Xeon).", "CCSD(T) in a triple-zeta basis, and MP2 in a quadruple-zeta one, in the DFT code (14 atoms): 48 s on 16 vCPUs (AMD EPYC).", "CCSD(T) in a triple-zeta basis, and MP2 in a quadruple-zeta one, in the DFT code (8 atoms): 6 s on 8 vCPUs (AMD EPYC).", "search for the saddle point, with the learned potential OrbMol-v2 (22 atoms): 379 s on 4 vCPUs (AMD EPYC).", "PBE0-D3(BJ) saddle search and vibrations, in the DFT code (22 atoms): 145 s on 8 vCPUs (AMD EPYC)."]}